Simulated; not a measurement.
{"film": "amorphous HfO₂", "guest": "Os", "method": "Plane-wave PAW DFT in our DFT code, at Γ, in fixed periodic cells with one added atom of the guest. Many starts were proposed by a learned potential, and r²SCAN found every structure here, with a cutoff of 330 eV, coarse grids and a held total spin. Energies are single points at those structures, with a free spin and the program's search for lower electronic states, in r²SCAN, r²SCAN+rVV10 and PBEsol at 570 eV, and in HSE06 and DD-PBE0 at 510 eV. (The cutoffs are smooth, and the program's warnings quote their upper ends, 10% higher.) Another method may prefer another site, spin or path than r²SCAN's. DD-PBE0 is PBE0 with 1/ε∞ of exact exchange, here 0.23. A full shell with a wide gap was tested for a magnetic state only in r²SCAN. There is no spin–orbit coupling, and no thermal or zero-point term. A cell's highest filled and lowest empty Kohn–Sham levels are given where they lie at the guest, shifted for its images, which can put them outside the gap.", "cells": "The film is modelled by 6 periodic cells, with no surface, which were chosen from 12 for a low energy and a wide gap. First the learned potential PET-MAD-S 1.6 quenched them from the melt at a median rate of about 70 K/ps, with springs to keep hot anions from pairing. r²SCAN, in an earlier build of our DFT code, then aged each by keeping whichever of over 100 local disturbances lowered it, and r²SCAN+rVV10 relaxed it to zero stress. This record uses 4 of them.", "check_against_measurements": "We found no measured energy of solution or charge level to check these against. Ten ions' bonds in silica, two silicate glasses and As₂Se₃ were a mean of 3.7% from those in X-ray absorption, and mostly too long, which missed our mark of 3%. The measured ions have compensating charges nearby, which these lack, and six are in a glass of another composition.", "known_errors": "Cells scatter by a median 0.14 eV, and in 10 trials another seed's first search moved the stablest energy by a mean of 0.15 eV (each about 6% of a typical one), and at worst by 0.65 eV. In cells four times as large, 9 energies at charge +1 moved by a mean of 0.02 eV (about 1%), 16 at +2 by 0.10 eV (2%), and 10 at higher charges by 0.25 eV (5%), and at worst by 0.53 eV. About a tenth of charged sites have a potential that is centred away from the guest, and can be further off. VASP's r²SCAN, at the same structures, differed from 21 energies of solution by a mean of 0.04 eV (1.5%). A search twice as hard found a site over 0.1 eV lower for 16 of 81 charges, and ended that much higher for 3. Real films have rarer and deeper sites, and other defects, than a few small cells do, and their density may differ.", "film_alone": {"atoms_in_a_cell": {"Hf": 36, "O": 72}, "density_g_per_cm3": 9.71, "r²SCAN_permittivity_at_Γ_as_a_median_of_three_cells": {"static": 19.0, "optical": 4.43}, "gap_at_Γ_eV": {"r²SCAN": 4.46, "r²SCAN+rVV10": 4.43, "PBEsol": 3.91, "HSE06": 5.57, "DD-PBE0": 6.14}}, "definitions": "An energy of solution is that of moving one atom from its own crystal (hcp Os, relaxed in each semilocal method on a dense mesh), or from the vacuum, to the lowest site found in a cell. Any electrons go to or from the middle of that method's gap. A real contact sets another Fermi level, and each eV higher adds the charge × 1 eV, so a negative energy needn't mean that the metal dissolves. A charge is the whole cell's, and needn't be the guest's oxidation state. Its images are corrected by Kumagai and Oba's scheme. Charges from −1 to +4 were tried. A learned potential relaxed over 100 starts in a cell, in its voids and its bonds, and at each charge r²SCAN relaxed the lowest few and some others. In cell 1 r²SCAN also started from low sites found there for Ru, Cr and Co. In cell 3 r²SCAN also started from low sites found there for Ag, Sn and Cr. In cell 4 r²SCAN also started from low sites found there for Mg, Sn, V and Ru. The guest replaces no atom, so a slow reaction with the film could end lower. A charge has values only if r²SCAN leaves no loose electron, hole or spin in the film in at least half of the cells, though the film's own bonds may take up or give a pair of electrons. A level under 0 or over the gap lies in a band. Two of the film's atoms count as bonded up to 0.33 Å over their covalent radii's sum, unless both are Si, Ge, B or P and they share two or more N, O or C neighbours. A bond is listed as broken or made only if their distance also changes by over 0.5 Å, and a metal's contacts with metals, Si or Ge aren't listed.", "stablest_charge_at_mid-gap": {"r²SCAN": "+2", "r²SCAN+rVV10": "+2", "PBEsol": "+2", "HSE06": "+2", "DD-PBE0": "+2"}, "its_mean_energy_of_solution_eV": {"from_its_crystal": {"r²SCAN": 3.61, "r²SCAN+rVV10": 3.45, "PBEsol": 3.65}, "from_the_free_atom": {"r²SCAN": -4.48, "r²SCAN+rVV10": -5.11, "PBEsol": -5.82, "HSE06": -4.3, "DD-PBE0": -4.3}}, "references'_moments_μB": {"the_free_atom": 4.0}, "mean_charge_levels_over_the_valence_edge_eV": {"r²SCAN": {"+4/+3": 1.46, "+3/+2": 1.91, "+2/+1": 2.3, "+1/0": 2.69, "0/−1": 3.71}, "r²SCAN+rVV10": {"+4/+3": 1.46, "+3/+2": 1.9, "+2/+1": 2.29, "+1/0": 2.68, "0/−1": 3.7}, "PBEsol": {"+4/+3": 1.18, "+3/+2": 1.77, "+2/+1": 2.02, "+1/0": 2.21, "0/−1": 3.58}, "HSE06": {"+4/+3": 2.1, "+3/+2": 2.74, "+2/+1": 3.1, "+1/0": 3.47, "0/−1": 4.6}, "DD-PBE0": {"+4/+3": 2.39, "+3/+2": 3.0, "+2/+1": 3.37, "+1/0": 3.74, "0/−1": 4.87}}, "methods_agree_on": {"the_stablest_charge": true, "the_sign_from_its_crystal": true, "the_sign_from_the_free_atom": true}, "by_charge": {"−1": {"mean_from_its_crystal_eV": {"r²SCAN": 5.63, "r²SCAN+rVV10": 5.47, "PBEsol": 5.59}, "mean_from_the_free_atom_eV": {"r²SCAN": -2.46, "r²SCAN+rVV10": -3.09, "PBEsol": -3.87, "HSE06": -1.48, "DD-PBE0": -1.54}, "r²SCAN_lowest_sites": {"cell 1": {"from_its_crystal_eV": 6.33, "charge_correction_in_that_eV": 0.12, "film's_bonds_changed": {"broken": {"Hf–O": 1}, "made": {"Hf–O": 1}}, "neighbours_Å": "O 2.02, O 2.12, O 2.38", "guest's_Bader_charge_e": -0.23, "cell's_moment_μB": 1.0, "guest's_Hirshfeld_moment_μB": 0.81, "highest_filled_level": {"over_the_film's_valence_edge_eV": 2.65, "share_on_the_guest": 0.6}, "lowest_empty_level": {"over_the_film's_valence_edge_eV": 4.39, "share_on_the_guest": 0.5}, "atoms_within_3.6_Å_of_the_guest_xyz": "O 0.33 -1.99 -0.18; O -0.81 1.94 0.26; O 1.16 1.36 1.57; Hf -1.88 1.37 -1.42; Hf 1.00 2.60 -0.56; O 2.07 -1.38 1.41; Hf 0.16 -2.08 1.99; O -0.02 1.82 -2.28; Hf 2.17 -1.84 -1.00; O -1.75 -2.31 0.85; Hf -0.54 1.90 2.47; O 0.85 -1.51 -2.66; O -3.15 0.30 -0.30; O -2.24 0.79 2.41; Hf 3.01 0.55 1.46; Hf 1.27 0.47 -3.14; O 3.45 -0.42 -0.35; O -0.32 -0.58 3.53; O -2.26 -0.42 -2.76"}, "cell 2": {"from_its_crystal_eV": 5.3, "charge_correction_in_that_eV": 0.08, "film's_bonds_changed": {"broken": {"Hf–O": 2}, "made": {"Hf–O": 4}}, "neighbours_Å": "O 2.00, O 2.03, O 2.62, O 2.64, Hf 2.66, Hf 2.68, Hf 2.89", "guest's_Bader_charge_e": -0.16, "cell's_moment_μB": 1.0, "guest's_Hirshfeld_moment_μB": 0.82, "highest_filled_level": {"over_the_film's_valence_edge_eV": 1.81, "share_on_the_guest": 0.54}, "lowest_empty_level": {"over_the_film's_valence_edge_eV": 3.36, "share_on_the_guest": 0.61}, "atoms_within_3.6_Å_of_the_guest_xyz": "O 1.65 1.14 -0.09; O -1.85 -0.78 0.24; O -0.08 0.92 2.46; O 1.66 -1.00 1.79; Hf -0.49 -1.08 2.38; Hf 1.67 -2.10 -0.08; Hf -1.26 -1.95 -1.46; Hf 1.37 0.39 -2.52; O -0.30 -0.75 -2.95; O -2.12 1.48 -1.81; O -0.71 3.11 0.05; O 0.55 2.30 -2.17; O 2.69 -0.93 -1.64; Hf 2.34 1.25 1.95; O 0.16 -3.28 -0.84; Hf -3.31 0.49 -0.56; Hf 1.41 3.23 -0.42; O -3.04 1.42 1.25"}, "cell 3": {"from_its_crystal_eV": 5.52, "charge_correction_in_that_eV": 0.09, "film's_bonds_changed": "none", "neighbours_Å": "O 2.11, O 2.14, O 2.15, O 2.16, Hf 2.65, Hf 3.29", "guest's_Bader_charge_e": -0.11, "cell's_moment_μB": 1.0, "guest's_Hirshfeld_moment_μB": 0.15, "highest_filled_level": {"over_the_film's_valence_edge_eV": 3.37, "share_on_the_guest": 0.22}, "atoms_within_3.6_Å_of_the_guest_xyz": "O -0.85 0.34 1.89; O 0.33 -2.07 0.41; O -0.93 1.92 -0.18; O 0.24 -0.87 -1.96; Hf -1.55 -1.68 1.35; Hf -1.81 -0.55 -1.96; Hf 1.55 -2.30 -1.19; Hf 0.89 2.84 0.57; Hf 1.10 0.86 -2.80; O -0.91 1.18 -2.76; O -2.34 -2.07 -0.62; O 2.13 1.93 -1.47; Hf 3.25 0.47 -0.15; Hf -2.57 1.61 1.26; O 2.74 -0.55 -1.94; O -3.18 -0.37 1.36; O 0.29 -2.06 2.87"}, "cell 4": {"from_its_crystal_eV": 5.37, "charge_correction_in_that_eV": 0.1, "film's_bonds_changed": {"broken": {"Hf–O": 13}, "made": {"Hf–O": 15}}, "neighbours_Å": "O 2.01, O 2.09, O 2.27, Hf 2.79", "guest's_Bader_charge_e": -0.12, "cell's_moment_μB": 1.0, "guest's_Hirshfeld_moment_μB": 0.89, "highest_filled_level": {"over_the_film's_valence_edge_eV": 2.44, "share_on_the_guest": 0.64}, "lowest_empty_level": {"over_the_film's_valence_edge_eV": 4.03, "share_on_the_guest": 0.64}, "atoms_within_3.6_Å_of_the_guest_xyz": "O 1.87 0.53 0.52; O -2.08 -0.19 -0.16; O -0.78 1.81 1.12; Hf 2.38 -1.21 -0.39; Hf -0.35 -2.38 -1.42; O 0.16 -0.78 -2.76; Hf -2.07 -1.37 1.48; Hf -2.26 1.91 -0.43; O -1.33 -2.93 0.39; O -1.42 0.04 2.93; O -0.48 3.12 -1.01; O 1.49 -3.07 -0.54; O 1.45 -0.56 3.10; Hf 0.51 3.37 0.86; O -2.62 0.94 -2.28"}}}, "0": {"mean_from_its_crystal_eV": {"r²SCAN": 4.14, "r²SCAN+rVV10": 3.99, "PBEsol": 3.96}, "mean_from_the_free_atom_eV": {"r²SCAN": -3.94, "r²SCAN+rVV10": -4.57, "PBEsol": -5.5, "HSE06": -3.29, "DD-PBE0": -3.33}, "r²SCAN_lowest_sites": {"cell 1": {"from_its_crystal_eV": 4.82, "film's_bonds_changed": "none", "neighbours_Å": "O 2.06, O 2.06, O 2.08, O 2.18, Hf 2.64, Hf 2.68, Hf 2.70", "guest's_Bader_charge_e": 0.22, "cell's_moment_μB": 0, "highest_filled_level": {"over_the_film's_valence_edge_eV": 2.22, "share_on_the_guest": 0.62}, "atoms_within_3.6_Å_of_the_guest_xyz": "O 1.42 -0.59 -1.37; O -1.04 0.28 -1.76; O 1.57 0.34 1.31; O -1.63 -0.05 1.44; Hf -0.24 -1.67 -2.03; Hf 0.15 -0.65 2.60; Hf -0.43 2.34 -1.28; Hf 2.49 -1.25 0.17; O 1.02 2.72 0.14; Hf -2.45 -1.86 0.72; O -1.44 -2.77 -0.73; O -0.79 -2.49 1.87; O -0.21 1.46 2.88; O 1.75 -2.07 2.01; O -3.35 -0.54 -0.54; O -1.86 2.87 0.46; Hf 1.54 2.39 2.15; Hf -2.39 1.66 2.09"}, "cell 2": {"from_its_crystal_eV": 3.49, "film's_bonds_changed": {"broken": {"Hf–O": 24}, "made": {"Hf–O": 27}}, "neighbours_Å": "O 2.06, O 2.08, O 2.09, O 2.15, O 2.44, Hf 2.63, Hf 2.68", "guest's_Bader_charge_e": 0.37, "cell's_moment_μB": 0, "highest_filled_level": {"over_the_film's_valence_edge_eV": 2.48, "share_on_the_guest": 0.58}, "atoms_within_3.6_Å_of_the_guest_xyz": "O 0.85 -1.85 0.30; O 0.31 0.32 2.04; O -0.40 2.03 -0.33; O -0.31 0.10 -2.12; O 2.39 0.30 0.38; Hf -2.23 0.09 -1.39; Hf -1.80 -0.09 1.98; Hf -1.17 -2.52 0.12; O -2.82 1.12 0.32; Hf 2.76 -1.42 -0.57; O 1.49 1.77 -2.16; O 1.74 -1.55 -2.36; Hf 2.26 0.72 2.38; O -0.86 -2.19 2.45; O -3.03 -1.47 0.71; O -2.37 -2.04 -1.60; Hf 2.89 1.93 -0.82; Hf -1.91 2.97 0.60; Hf -0.29 2.67 -2.38"}, "cell 3": {"from_its_crystal_eV": 4.15, "film's_bonds_changed": "none", "neighbours_Å": "O 2.08, O 2.12, O 2.13, O 2.15, Hf 2.62, Hf 2.66", "guest's_Bader_charge_e": 0.25, "cell's_moment_μB": 0, "highest_filled_level": {"over_the_film's_valence_edge_eV": 2.08, "share_on_the_guest": 0.64}, "atoms_within_3.6_Å_of_the_guest_xyz": "O -0.72 0.37 1.91; O -0.85 1.93 -0.15; O 0.41 -2.05 0.42; O 0.32 -0.84 -1.95; Hf -1.46 -1.68 1.39; Hf -1.74 -0.55 -1.94; O 2.12 1.40 1.12; Hf 1.61 -2.28 -1.18; Hf 0.91 2.91 0.60; O -0.84 1.21 -2.75; O -2.29 -2.06 -0.59; Hf 1.16 0.90 -2.79; O 2.17 1.93 -1.37; Hf -2.46 1.67 1.32; O -3.06 -0.33 1.40; Hf 3.39 0.46 -0.17; O 2.80 -0.52 -1.91; O 0.38 -2.09 2.88"}, "cell 4": {"from_its_crystal_eV": 4.12, "film's_bonds_changed": {"broken": {"Hf–O": 15}, "made": {"Hf–O": 15}}, "neighbours_Å": "O 2.05, O 2.06, O 2.08, O 2.12", "guest's_Bader_charge_e": 0.22, "cell's_moment_μB": 0, "highest_filled_level": {"over_the_film's_valence_edge_eV": 2.04, "share_on_the_guest": 0.61}, "atoms_within_3.6_Å_of_the_guest_xyz": "O 1.92 0.38 0.61; O -0.64 1.44 1.32; O -2.04 -0.38 0.06; O 0.75 -1.02 -1.70; Hf 2.44 -1.31 -0.37; Hf -2.23 1.70 -0.21; Hf -0.68 0.01 -2.77; O -0.40 2.88 -0.76; Hf -0.27 -2.82 -1.15; Hf -2.00 -1.57 1.70; Hf 0.63 3.08 1.05; O -2.45 0.75 -2.12; O -1.20 -3.14 0.62; O -1.43 -0.23 3.14; O -1.71 -1.86 -2.47; O 1.60 -3.20 -0.30"}}}, "+1": {"mean_from_its_crystal_eV": {"r²SCAN": 3.68, "r²SCAN+rVV10": 3.53, "PBEsol": 3.71}, "mean_from_the_free_atom_eV": {"r²SCAN": -4.41, "r²SCAN+rVV10": -5.03, "PBEsol": -5.75, "HSE06": -3.98, "DD-PBE0": -4.0}, "r²SCAN_lowest_sites": {"cell 1": {"from_its_crystal_eV": 4.56, "charge_correction_in_that_eV": 0.08, "film's_bonds_changed": "none", "neighbours_Å": "O 1.99, O 2.04, O 2.07, O 2.10, Hf 2.70", "guest's_Bader_charge_e": 0.61, "cell's_moment_μB": 1.0, "guest's_Hirshfeld_moment_μB": 0.77, "highest_filled_level": {"over_the_film's_valence_edge_eV": 1.43, "share_on_the_guest": 0.54}, "lowest_empty_level": {"over_the_film's_valence_edge_eV": 2.78, "share_on_the_guest": 0.62}, "atoms_within_3.6_Å_of_the_guest_xyz": "O 1.32 -0.63 -1.35; O 1.54 0.28 1.31; O -1.11 0.25 -1.73; O -1.66 -0.10 1.29; Hf 0.07 -0.73 2.59; Hf -0.32 -1.72 -2.09; Hf -0.53 2.35 -1.37; O 0.93 2.61 0.09; Hf 2.45 -1.34 0.18; O -0.29 1.38 2.83; O -0.87 -2.53 1.82; O -1.53 -2.77 -0.76; Hf -2.60 -1.95 0.70; O 1.67 -2.14 1.99; O -1.93 2.78 0.40; Hf 1.47 2.34 2.13; O -3.44 -0.62 -0.57; Hf -2.47 1.59 2.05; O 1.19 2.37 -2.43"}, "cell 2": {"from_its_crystal_eV": 2.8, "charge_correction_in_that_eV": 0.08, "film's_bonds_changed": {"broken": {"Hf–O": 23}, "made": {"Hf–O": 26}}, "neighbours_Å": "O 1.99, O 2.02, O 2.05, O 2.05, O 2.50", "guest's_Bader_charge_e": 0.72, "cell's_moment_μB": 1.0, "guest's_Hirshfeld_moment_μB": 0.74, "highest_filled_level": {"over_the_film's_valence_edge_eV": 1.74, "share_on_the_guest": 0.55}, "lowest_empty_level": {"over_the_film's_valence_edge_eV": 3.28, "share_on_the_guest": 0.56}, "atoms_within_3.6_Å_of_the_guest_xyz": "O 0.71 -1.86 0.06; O 0.28 0.32 1.98; O -0.35 -0.02 -2.02; O -0.39 2.00 -0.23; O 2.45 0.22 0.46; Hf -2.30 0.03 -1.32; Hf -1.85 -0.12 2.08; Hf -1.23 -2.59 0.26; O 1.44 1.69 -2.07; O -2.84 1.09 0.38; Hf 2.71 -1.45 -0.59; Hf 2.25 0.60 2.45; O 1.75 -1.60 -2.41; O -1.13 -2.08 2.48; O -3.06 -1.46 0.70; Hf 2.88 1.87 -0.76; O -2.37 -2.10 -1.54; Hf -0.31 2.67 -2.29; Hf -1.96 2.94 0.66"}, "cell 3": {"from_its_crystal_eV": 3.8, "charge_correction_in_that_eV": 0.06, "film's_bonds_changed": {"broken": {"Hf–O": 1}, "made": {"Hf–O": 1}}, "neighbours_Å": "O 1.95, O 2.05, O 2.10, O 2.17, Hf 2.73", "guest's_Bader_charge_e": 0.64, "cell's_moment_μB": 1.0, "guest's_Hirshfeld_moment_μB": 0.79, "highest_filled_level": {"over_the_film's_valence_edge_eV": 1.69, "share_on_the_guest": 0.63}, "lowest_empty_level": {"over_the_film's_valence_edge_eV": 3.0, "share_on_the_guest": 0.61}, "atoms_within_3.6_Å_of_the_guest_xyz": "O 0.96 0.35 -1.66; O -1.17 -1.27 -1.10; O -1.26 -0.59 1.57; O 0.75 1.54 1.33; Hf -2.73 -0.11 0.03; Hf 0.12 -2.05 2.19; Hf 0.38 -2.67 -1.34; Hf -0.94 1.24 2.65; O -2.36 1.63 1.20; Hf 2.37 0.42 2.17; O 3.26 0.38 0.08; O -0.74 2.69 -1.83; O 0.67 -0.14 3.27; O -0.02 -3.36 0.49; O 2.29 -1.65 1.94; Hf 2.97 -0.23 -1.79; O 2.23 -2.14 -1.80"}, "cell 4": {"from_its_crystal_eV": 3.56, "charge_correction_in_that_eV": 0.04, "film's_bonds_changed": {"broken": {"Hf–O": 16}, "made": {"Hf–O": 15}}, "neighbours_Å": "O 2.00, O 2.02, O 2.04, O 2.05", "guest's_Bader_charge_e": 0.66, "cell's_moment_μB": 1.0, "guest's_Hirshfeld_moment_μB": 0.82, "highest_filled_level": {"over_the_film's_valence_edge_eV": 2.16, "share_on_the_guest": 0.61}, "lowest_empty_level": {"over_the_film's_valence_edge_eV": 3.26, "share_on_the_guest": 0.64}, "atoms_within_3.6_Å_of_the_guest_xyz": "O 0.68 -0.92 -1.64; O 1.93 0.38 0.47; O -2.01 -0.36 -0.09; O -0.67 1.51 1.22; Hf -2.21 1.74 -0.36; Hf 2.47 -1.33 -0.50; Hf -1.99 -1.54 1.57; Hf -0.29 -2.71 -1.32; O -0.41 2.88 -0.92; Hf 0.63 3.13 0.90; O -1.41 -0.19 3.03; O -1.21 -3.10 0.46; O -2.46 0.75 -2.23; O 1.31 -0.76 3.22; O 1.58 -3.20 -0.46"}}}, "+2": {"mean_from_its_crystal_eV": {"r²SCAN": 3.61, "r²SCAN+rVV10": 3.45, "PBEsol": 3.65}, "mean_from_the_free_atom_eV": {"r²SCAN": -4.48, "r²SCAN+rVV10": -5.11, "PBEsol": -5.82, "HSE06": -4.3, "DD-PBE0": -4.3}, "r²SCAN_lowest_sites": {"cell 1": {"from_its_crystal_eV": 4.0, "charge_correction_in_that_eV": 0.2, "film's_bonds_changed": {"broken": {"Hf–O": 6}, "made": {"Hf–O": 5}}, "neighbours_Å": "O 2.00, O 2.02, O 2.04, O 2.07, O 2.09, O 2.09", "guest's_Bader_charge_e": 1.14, "cell's_moment_μB": 0, "highest_filled_level": {"over_the_film's_valence_edge_eV": 1.68, "share_on_the_guest": 0.58}, "atoms_within_3.6_Å_of_the_guest_xyz": "O -0.12 -1.78 -0.90; O -0.41 0.67 -1.86; O 0.55 1.96 0.23; O -1.91 0.78 0.06; O -0.08 -1.19 1.72; O 1.96 -0.67 0.28; Hf -2.10 -0.84 1.45; Hf -0.98 2.16 1.60; Hf 1.74 -0.19 2.30; Hf 0.93 2.23 -1.84; Hf 1.36 -2.75 0.17; Hf 0.68 -0.98 -2.90; O 0.41 1.36 2.91; O 1.98 0.69 -2.67; O -2.80 -2.06 -0.14; Hf -2.51 1.96 -1.48; O -2.35 0.89 2.46; O 2.41 -1.75 -1.87; Hf 3.37 0.07 -1.23"}, "cell 2": {"from_its_crystal_eV": 2.99, "charge_correction_in_that_eV": 0.32, "film's_bonds_changed": {"broken": {"Hf–O": 22}, "made": {"Hf–O": 22}}, "neighbours_Å": "O 1.92, O 1.93, O 1.97, O 2.03, O 2.54", "guest's_Bader_charge_e": 1.02, "cell's_moment_μB": 0.0, "highest_filled_level": {"over_the_film's_valence_edge_eV": 1.0, "share_on_the_guest": 0.56}, "lowest_empty_level": {"over_the_film's_valence_edge_eV": 2.13, "share_on_the_guest": 0.55}, "atoms_within_3.6_Å_of_the_guest_xyz": "O 0.63 -1.81 -0.02; O 0.27 0.36 1.88; O -0.36 -0.03 -1.94; O -0.41 1.98 -0.22; O 2.48 0.22 0.48; Hf -2.34 0.04 -1.30; Hf -1.88 -0.08 2.13; Hf -1.31 -2.59 0.35; O 1.42 1.68 -2.04; O -2.83 1.09 0.41; Hf 2.72 -1.44 -0.58; O 1.73 -1.60 -2.40; O -1.13 -2.00 2.49; Hf 2.27 0.61 2.48; O -3.09 -1.43 0.73; O -2.37 -2.08 -1.51; Hf -0.29 2.70 -2.28; Hf 2.91 1.88 -0.77"}, "cell 3": {"from_its_crystal_eV": 4.14, "charge_correction_in_that_eV": 0.31, "film's_bonds_changed": {"broken": {"Hf–O": 1}, "made": {"Hf–O": 1}}, "neighbours_Å": "O 1.90, O 2.02, O 2.05, O 2.11", "guest's_Bader_charge_e": 1.06, "cell's_moment_μB": 2.0, "guest's_Hirshfeld_moment_μB": 1.49, "highest_filled_level": {"over_the_film's_valence_edge_eV": 1.11, "share_on_the_guest": 0.63}, "lowest_empty_level": {"over_the_film's_valence_edge_eV": 2.29, "share_on_the_guest": 0.62}, "atoms_within_3.6_Å_of_the_guest_xyz": "O 0.96 0.30 -1.61; O -1.13 -0.66 1.54; O -1.15 -1.33 -1.06; O 0.78 1.41 1.36; Hf -2.77 -0.23 0.06; O -2.32 1.50 1.25; Hf -0.91 1.17 2.73; Hf 0.36 -2.82 -1.29; O -0.74 2.59 -1.79; Hf 0.12 -2.21 2.36; O 3.28 0.26 0.12; Hf 2.41 0.31 2.25; O 0.70 -0.27 3.33; O 2.24 -1.76 1.94; Hf 2.98 -0.34 -1.75; O -0.02 -3.43 0.57; O 2.20 -2.23 -1.73; O 1.52 3.16 -0.72"}, "cell 4": {"from_its_crystal_eV": 3.29, "charge_correction_in_that_eV": 0.27, "film's_bonds_changed": {"broken": {"Hf–O": 15}, "made": {"Hf–O": 15}}, "neighbours_Å": "O 1.91, O 1.97, O 2.01, O 2.02", "guest's_Bader_charge_e": 1.09, "cell's_moment_μB": 2.0, "guest's_Hirshfeld_moment_μB": 1.5, "highest_filled_level": {"over_the_film's_valence_edge_eV": 1.42, "share_on_the_guest": 0.56}, "lowest_empty_level": {"over_the_film's_valence_edge_eV": 2.77, "share_on_the_guest": 0.61}, "atoms_within_3.6_Å_of_the_guest_xyz": "O 0.56 -1.00 -1.53; O -0.63 1.49 1.13; O 1.95 0.30 0.37; O -1.97 -0.43 -0.14; Hf -2.24 1.68 -0.47; Hf 2.47 -1.44 -0.58; O -0.45 2.84 -1.00; Hf -2.12 -1.66 1.48; O -1.45 -0.27 2.86; Hf -0.34 -2.90 -1.46; Hf 0.64 3.13 0.80; O -1.21 -3.15 0.33; O 1.27 -0.80 3.08; O -2.47 0.64 -2.31; Hf 2.64 0.42 2.40"}}}, "+3": {"mean_from_its_crystal_eV": {"r²SCAN": 3.93, "r²SCAN+rVV10": 3.77, "PBEsol": 3.83}, "mean_from_the_free_atom_eV": {"r²SCAN": -4.16, "r²SCAN+rVV10": -4.8, "PBEsol": -5.63, "HSE06": -4.25, "DD-PBE0": -4.23}, "r²SCAN_lowest_sites": {"cell 1": {"from_its_crystal_eV": 4.41, "charge_correction_in_that_eV": 0.61, "film's_bonds_changed": {"broken": {"Hf–O": 6}, "made": {"Hf–O": 5}}, "neighbours_Å": "O 1.95, O 1.97, O 2.01, O 2.02, O 2.02, O 2.11", "guest's_Bader_charge_e": 1.52, "cell's_moment_μB": 1.0, "guest's_Hirshfeld_moment_μB": 0.7, "highest_filled_level": {"over_the_film's_valence_edge_eV": 0.95, "share_on_the_guest": 0.51}, "lowest_empty_level": {"over_the_film's_valence_edge_eV": 2.02, "share_on_the_guest": 0.58}, "atoms_within_3.6_Å_of_the_guest_xyz": "O -0.10 -1.77 -0.81; O -0.40 0.65 -1.82; O 1.91 -0.55 0.33; O -1.86 0.77 0.14; O 0.59 1.90 0.32; O -0.03 -1.13 1.77; Hf -2.08 -0.87 1.55; Hf -0.94 2.18 1.71; Hf 0.97 2.24 -1.77; Hf 1.83 -0.20 2.41; Hf 0.74 -1.00 -2.84; Hf 1.41 -2.75 0.24; O 0.47 1.33 2.97; O 2.00 0.68 -2.57; O -2.75 -2.06 -0.06; O 2.44 -1.76 -1.73; Hf -2.49 1.98 -1.42; O -2.30 0.88 2.53"}, "cell 2": {"from_its_crystal_eV": 3.64, "charge_correction_in_that_eV": 0.55, "film's_bonds_changed": {"broken": {"Hf–O": 6}, "made": {"Hf–O": 8}}, "neighbours_Å": "O 2.01, O 2.01, O 2.07, O 2.07, O 2.15, O 2.16", "guest's_Bader_charge_e": 1.53, "cell's_moment_μB": 1.0, "guest's_Hirshfeld_moment_μB": 0.72, "highest_filled_level": {"over_the_film's_valence_edge_eV": 1.18, "share_on_the_guest": 0.59}, "lowest_empty_level": {"over_the_film's_valence_edge_eV": 2.48, "share_on_the_guest": 0.6}, "atoms_within_3.6_Å_of_the_guest_xyz": "O 0.01 2.00 -0.24; O 1.97 0.00 -0.42; O -0.86 -1.88 0.10; O -1.86 0.36 0.83; O 0.05 0.16 -2.14; O 0.59 -0.12 2.08; Hf -2.53 -0.78 -0.73; Hf 0.05 -2.15 1.92; O 0.99 -2.25 -1.67; Hf -1.54 2.39 1.18; Hf 2.83 0.02 1.64; Hf 2.43 2.05 -0.95; O 2.08 -2.29 1.27; Hf -1.06 2.27 -2.27; O 2.41 1.93 1.46; O -2.48 0.53 -2.38; Hf 1.95 -0.83 -2.78"}, "cell 3": {"from_its_crystal_eV": 4.67, "charge_correction_in_that_eV": 0.71, "film's_bonds_changed": "none", "neighbours_Å": "O 2.00, O 2.01, O 2.06, O 2.09, O 2.17, O 2.19", "guest's_Bader_charge_e": 1.55, "cell's_moment_μB": 1.0, "guest's_Hirshfeld_moment_μB": 0.77, "highest_filled_level": {"over_the_film's_valence_edge_eV": 0.96, "share_on_the_guest": 0.6}, "lowest_empty_level": {"over_the_film's_valence_edge_eV": 2.02, "share_on_the_guest": 0.65}, "atoms_within_3.6_Å_of_the_guest_xyz": "O -1.40 -0.29 -1.40; O 1.72 0.40 0.96; O -1.50 1.15 0.81; O -1.07 -1.50 0.98; O 0.65 1.80 -1.01; O 1.66 -1.14 -0.87; Hf -1.39 2.05 -1.12; Hf 2.55 0.79 -1.14; Hf -1.56 -2.45 -0.92; O -0.45 0.41 3.12; Hf 1.53 1.03 2.82; Hf -2.72 -0.67 1.94; Hf 2.95 -1.38 1.06; O 1.41 -1.58 2.83; O -0.08 -2.63 -2.39; O 1.70 0.55 -3.12"}, "cell 4": {"from_its_crystal_eV": 3.0, "charge_correction_in_that_eV": 0.51, "film's_bonds_changed": {"broken": {"Hf–O": 34}, "made": {"Hf–O": 33}}, "neighbours_Å": "O 2.01, O 2.02, O 2.02, O 2.02, O 2.09, O 2.14", "guest's_Bader_charge_e": 1.61, "cell's_moment_μB": 1.0, "guest's_Hirshfeld_moment_μB": 0.75, "highest_filled_level": {"over_the_film's_valence_edge_eV": 1.28, "share_on_the_guest": 0.52}, "lowest_empty_level": {"over_the_film's_valence_edge_eV": 2.46, "share_on_the_guest": 0.62}, "atoms_within_3.6_Å_of_the_guest_xyz": "O -1.60 0.47 1.12; O 1.07 0.47 1.64; O 1.55 -0.79 -1.03; O -0.06 1.57 -1.28; O -0.05 -1.89 0.89; O -1.06 -0.58 -1.76; Hf -2.15 -1.47 0.81; Hf -1.64 2.40 0.67; Hf 1.77 -2.59 0.10; Hf 0.56 -1.41 -2.74; Hf 1.34 2.49 1.65; O 2.45 2.19 -0.07; Hf -1.41 1.56 -2.82; O -3.38 -0.82 -0.73; O 0.19 3.55 0.15; O -2.76 1.96 -1.13"}}}, "+4": {"mean_from_its_crystal_eV": {"r²SCAN": 4.7, "r²SCAN+rVV10": 4.53, "PBEsol": 4.61}, "mean_from_the_free_atom_eV": {"r²SCAN": -3.39, "r²SCAN+rVV10": -4.04, "PBEsol": -4.85, "HSE06": -3.57, "DD-PBE0": -3.55}, "r²SCAN_lowest_sites": {"cell 1": {"from_its_crystal_eV": 5.51, "charge_correction_in_that_eV": 1.2, "film's_bonds_changed": {"broken": {"Hf–O": 6}, "made": {"Hf–O": 5}}, "neighbours_Å": "O 1.91, O 1.92, O 1.98, O 2.00, O 2.01, O 2.05", "guest's_Bader_charge_e": 1.89, "cell's_moment_μB": 2.0, "guest's_Hirshfeld_moment_μB": 1.28, "highest_filled_level": {"over_the_film's_valence_edge_eV": 0.37, "share_on_the_guest": 0.49}, "lowest_empty_level": {"over_the_film's_valence_edge_eV": 1.33, "share_on_the_guest": 0.54}, "atoms_within_3.6_Å_of_the_guest_xyz": "O -0.05 -1.72 -0.82; O -0.36 0.62 -1.78; O -1.79 0.81 0.23; O 0.56 1.88 0.37; O 1.90 -0.53 0.36; O -0.07 -0.98 1.79; Hf -2.15 -0.84 1.62; Hf 0.98 2.26 -1.74; Hf -0.97 2.27 1.79; Hf 1.85 -0.16 2.44; Hf 1.45 -2.73 0.26; Hf 0.77 -0.99 -2.88; O 0.45 1.37 2.99; O 2.02 0.71 -2.55; O -2.75 -2.00 -0.02; O 2.46 -1.74 -1.71; Hf -2.52 2.02 -1.36; O -2.34 0.95 2.56"}, "cell 2": {"from_its_crystal_eV": 4.45, "charge_correction_in_that_eV": 1.49, "film's_bonds_changed": {"broken": {"Hf–O": 22}, "made": {"Hf–O": 25}}, "neighbours_Å": "O 1.90, O 1.92, O 1.93, O 2.01, O 2.10, O 2.18", "guest's_Bader_charge_e": 1.82, "cell's_moment_μB": 0.0, "highest_filled_level": {"over_the_film's_valence_edge_eV": 0.42, "share_on_the_guest": 0.49}, "lowest_empty_level": {"over_the_film's_valence_edge_eV": 1.46, "share_on_the_guest": 0.48}, "atoms_within_3.6_Å_of_the_guest_xyz": "O -1.06 -1.00 -1.21; O -0.77 1.74 -0.25; O -0.14 0.16 1.92; O 1.95 0.04 0.47; O 0.47 -2.02 0.35; O 0.69 0.80 -1.91; Hf 2.36 -1.69 -0.56; Hf 2.30 1.80 -0.89; Hf -2.26 -0.35 2.16; Hf 1.91 0.45 2.53; Hf -1.55 -2.83 0.03; Hf -2.94 -0.28 -1.34; O 1.32 -1.89 -2.32; O -3.19 0.83 0.37; O 2.02 2.38 1.21; Hf -0.63 2.39 -2.48; O 3.08 -0.06 -1.77; O -3.13 -1.59 0.65"}, "cell 3": {"from_its_crystal_eV": 5.37, "charge_correction_in_that_eV": 1.29, "film's_bonds_changed": {"broken": {"Hf–O": 6}, "made": {"Hf–O": 4}}, "neighbours_Å": "O 1.96, O 1.98, O 2.04, O 2.05, O 2.08, O 2.11", "guest's_Bader_charge_e": 2.02, "cell's_moment_μB": 2.0, "guest's_Hirshfeld_moment_μB": 1.48, "highest_filled_level": {"over_the_film's_valence_edge_eV": 0.75, "share_on_the_guest": 0.56}, "lowest_empty_level": {"over_the_film's_valence_edge_eV": 1.84, "share_on_the_guest": 0.65}, "atoms_within_3.6_Å_of_the_guest_xyz": "O 0.89 -0.54 -1.66; O -1.75 0.53 -0.77; O -0.87 -1.82 -0.26; O -1.12 0.58 1.61; O 0.88 1.84 0.38; O 1.93 -0.56 0.66; Hf -0.31 -0.65 3.00; Hf -0.06 -2.38 -2.09; O 0.97 1.04 2.89; O -1.50 2.91 0.31; Hf -2.94 1.51 0.70; Hf -0.35 2.70 2.03; Hf 2.71 1.37 1.54; Hf 2.90 -1.22 -1.33; O 0.75 -2.29 2.60"}, "cell 4": {"from_its_crystal_eV": 3.46, "charge_correction_in_that_eV": 1.01, "film's_bonds_changed": {"broken": {"Hf–O": 35}, "made": {"Hf–O": 33}}, "neighbours_Å": "O 1.98, O 1.98, O 1.98, O 2.00, O 2.00, O 2.09", "guest's_Bader_charge_e": 1.98, "cell's_moment_μB": 2.0, "guest's_Hirshfeld_moment_μB": 1.38, "highest_filled_level": {"over_the_film's_valence_edge_eV": 0.92, "share_on_the_guest": 0.5}, "lowest_empty_level": {"over_the_film's_valence_edge_eV": 2.0, "share_on_the_guest": 0.56}, "atoms_within_3.6_Å_of_the_guest_xyz": "O 0.98 0.67 1.58; O -0.11 1.63 -1.12; O -0.09 -1.81 0.81; O -1.58 0.59 1.07; O 1.53 -0.75 -1.04; O -1.08 -0.54 -1.71; Hf -2.22 -1.34 0.84; Hf 1.76 -2.55 0.10; Hf 0.51 -1.39 -2.74; Hf -1.70 2.57 0.75; O 2.40 2.33 0.03; Hf -1.46 1.63 -2.72; Hf 1.34 2.70 1.79; O 2.48 -1.71 1.87; O -3.42 -0.71 -0.70"}}}}, "doubts": ["Some of these results are doubtful; see the notes after them."], "notes_on_the_results": {"doubts": ["At charge −1 in cell 4, the film ends 0.52 eV lower in r²SCAN once the guest is taken out again, and that gain isn't counted.", "At charge 0 in cell 4, the film ends 0.53 eV lower in r²SCAN once the guest is taken out again, and that gain isn't counted.", "At charge +1 in cell 4, the film ends 0.52 eV lower in r²SCAN once the guest is taken out again, and that gain isn't counted.", "At charge +2 in cell 4, the film ends 0.52 eV lower in r²SCAN once the guest is taken out again, and that gain isn't counted.", "At charge +2, the cells' sites rank quite differently in PBEsol than in r²SCAN, so the mean there is probably too high, and its levels unsure."]}, "run_times": ["the guest's starting places, by geometry alone, 4 runs: 5 to 7 s each on 4 vCPUs (AMD EPYC 9755).", "relaxations with a learned potential, and not DFT, 48 runs (109 atoms): 7 to 20 s each on one shared H100.", "relaxations at each charge, in r²SCAN at the searches' cutoff, in our DFT code, 4 runs (109 atoms): 351 to 429 s each on one H100.", "relaxations at each charge, in r²SCAN at the searches' cutoff, in our DFT code, 21 runs (109 atoms): 964 to 5,453 s each on 4 vCPUs (AMD EPYC, AMD EPYC 9755).", "relaxations of the film with the guest taken out, in r²SCAN at the searches' cutoff, in our DFT code, 10 runs (108 atoms): 216 to 1,381 s each on 4 vCPUs (AMD EPYC 9755).", "single points in r²SCAN, with the search for lower states, in our DFT code, 10 runs (108 atoms): 104 to 784 s each on 8 vCPUs (AMD EPYC 9755).", "single points in r²SCAN, then r²SCAN+rVV10, then PBEsol, with the search for lower states, in our DFT code, 28 runs (108 to 109 atoms): 116 to 1,979 s each on 8 vCPUs (AMD EPYC, AMD EPYC 9755).", "single points in HSE06, then DD-PBE0, with the search for lower states, in our DFT code, 4 runs (108 atoms): 16 to 25 s each on one H200.", "single points in HSE06, then DD-PBE0, with the search for lower states, in our DFT code, 24 runs (109 atoms): 34 to 117 s each on one H100.", "the free atom in r²SCAN, in our DFT code (1 atoms): 30 s on 8 vCPUs (AMD EPYC).", "the free atom in r²SCAN+rVV10, in our DFT code (1 atoms): 38 s on 8 vCPUs (AMD EPYC).", "the free atom in PBEsol, in our DFT code (1 atoms): 22 s on 8 vCPUs (AMD EPYC).", "the free atom in HSE06, in our DFT code (1 atoms): 49 s on 8 vCPUs (AMD EPYC).", "the free atom in DD-PBE0, in our DFT code (1 atoms): 105 s on 8 vCPUs (AMD EPYC 9755).", "the guest's own crystal, relaxed in r²SCAN, in our DFT code (2 atoms): 19 s on 8 vCPUs (AMD EPYC).", "the guest's own crystal, relaxed in r²SCAN+rVV10, in our DFT code (2 atoms): 22 s on 8 vCPUs (AMD EPYC).", "the guest's own crystal, relaxed in PBEsol, in our DFT code (2 atoms): 13 s on 8 vCPUs (AMD EPYC)."]}